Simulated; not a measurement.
{"formula": "Ca3AuGa2", "space_group": "Cmmm", "property": "Mössbauer parameters", "of": {"nucleus": "197Au"}, "method": {"name": "r²SCAN", "program": "dft", "known_error": "Those of linear gold(I) were 11 to 38% too small, and those of square-planar gold(III) up to 1.9 mm/s off, most of all where the measured one is near zero."}, "notes": ["Spin–orbit coupling is left out, which can move the gradients at and beside Au. In our tests it moved some heavy elements' by next to nothing, and Bi's in Bi₂Se₃ by over half.", "The line was fitted to shifts from −1.47 to +2.45 mm/s, so one outside that range may be further off."], "structure": {"cell": {"a": 5.112, "b": 15.49, "c": 3.642}, "sites": [["Ca", "2a", 0, 0, 0], ["Ca", "4i", 0, 0.3391, 0], ["Au", "2c", 0.5, 0, 0.5], ["Ga", "4j", 0, 0.1756, 0.5]], "relaxed_in": "r²SCAN", "starting_structure": "a calculated one from the Alexandria database"}, "values": {"sites": {"Au": {"isomer_shift_mm_per_s": null, "quadrupole_splitting_mm_per_s": 0.31, "Vzz_1e21_V_per_m2": 2.86, "asymmetry": 0.45, "Vzz_axis": "along b"}}}, "ground_state": {"method": "r²SCAN", "program": "dft", "energy_above_hull_meV_per_atom": 51, "magnetic_order": "none"}, "notes_on_the_results": {"notes": ["The parameters are for atoms at rest. Velocities are for the γ ray of 77.3 keV. The splitting has the sign of eQVzz, for the ground level's tabulated quadrupole moment Q of +547 mb (Stone, IAEA, INDC(NDS)-0833, 2021).", "At Au the isomer shift comes out as +6.54 mm/s.", "At Au, a coarser mesh of k-points changes the quadrupole splitting by 0.07 mm/s.", "By Löwdin's projections in the DFT code, Au's d orbitals hold 9.69 electrons, and dxy + dx²−y² − (dxz + dyz)/2 − dz² is 0.00, with z along the axis of Vzz. These counts move charge from anions to cations, so they compare only between sites with like neighbours, and to about 0.03 electron. A positive imbalance makes Vzz more positive, but uneven p orbitals, which aren't counted, often outweigh it.", "The isomer shift is against a source in Pt, from the density at the nucleus by a straight line that is fitted to the measured shifts of 12 sites. It misses those by nearly a fifth of their range, so the shift isn't given as a value."]}, "run_times": {"this_property": ["r²SCAN single point with electric field gradients (6 atoms, 2,720 k-points): 32 s on 4 vCPUs (Intel Xeon).", "r²SCAN single point with electric field gradients on a coarser k-mesh as a check (6 atoms, 1,296 k-points): 17 s on 4 vCPUs (Intel Xeon).", "r²SCAN single point (6 atoms, 640 k-points): 26 s on 4 vCPUs (AMD EPYC).", "Together these used 5.0 vCPU-minutes."]}}